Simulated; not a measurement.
{"formula": "Re6IrPd", "space_group": "P-6m2", "property": "relaxed structure and formation energy", "method": {"name": "r²SCAN", "program": "our DFT code", "known_error": "On alloys and other crystals with few anions or none in our tests, it missed measured formation enthalpies by 0.05 eV per atom and volumes by 1.5% on average. Its competing phases and elements may have used any of our builds. Put on one zero, their energies agreed within 0.13 meV per atom in nine of ten, but about one magnetic run in fifty ended in another state."}, "notes": ["A learned potential took the relaxation's first steps, and DFT finished it. No distortion of lower symmetry was looked for, except any that an order of spins or orbitals brings, so the crystal may be unstable against one.", "The values with spin–orbit coupling rest on a further run, with no atom moved. All the others leave it out. In our tests on six compounds, our DFT code and VASP differed by 0.01 eV per atom on average in the coupling's effect on the formation energy.", "The hull is built from a list of measured and predicted phases of these elements, in the same method. Most of those were relaxed by a learned potential and then loosely by DFT, which in a few left the potential's cell as it was.", "In our tests the cohesive energies of 22 transition metals missed by 0.4 eV per atom on average, and a compound carries its elements' errors in proportion.", "The states at the Fermi level are averaged over about 0.1 eV.", "A label such as Re1 counts that element's sites, in the structure's order.", "The formation energy is relative to hcp Re, fcc Ir and fcc Pd (ferromagnetic in r²SCAN, unlike the real metal; the moments lower that metal by about 10 meV per Pd atom).", "Our list of phases has no other structure of this formula, so none was compared."], "values": {"formation_energy_eV_per_atom": -0.159, "energy_above_hull_meV_per_atom": 0, "cohesive_energy_eV_per_atom": 7.22, "band_gap_eV": 0.0, "states_at_fermi_level_per_eV_per_atom": 0.51, "unenhanced_sommerfeld_coefficient_mJ_per_K2_per_mol_of_atoms": 1.19, "density_g_per_cm3": 20.22, "volume_Å3_per_atom": 14.54, "magnetic_order": "none", "formation_energy_with_spin_orbit_eV_per_atom": -0.141, "band_gap_with_spin_orbit_eV": 0.0, "states_at_fermi_level_with_spin_orbit_per_eV_per_atom": 0.47, "dimensions_of_bonding": 3, "is_polar": false, "nearest_neighbours_Å": {"Re–Re": 2.65, "Re–Ir": 2.75, "Re–Pd": 2.75}, "neighbours": {"Re1": "8 Re (2 at 2.67, 4 at 2.68 and 2 at 2.87 Å), 2 Pd at 2.75 Å and 2 Ir at 2.77 Å [anticuboctahedron]", "Re2": "8 Re (2 at 2.65, 4 at 2.68 and 2 at 2.88 Å), 2 Ir at 2.75 Å and 2 Pd at 2.77 Å [anticuboctahedron]", "Ir": "12 Re (6 at 2.75 and 6 at 2.77 Å) [anticuboctahedron]", "Pd": "12 Re (6 at 2.75 and 6 at 2.77 Å) [anticuboctahedron]"}, "shortest_distances_of_other_pairs_Å": {"Ir–Pd": 3.87}, "lowest_mixture_of_other_formulas": [{"formula": "Re3Ir", "space_group": "P6_3/mmc", "share_of_atoms": 0.5, "formation_energy_eV_per_atom": -0.239, "structure_is_by_analogy": true}, {"formula": "Re3Pd", "space_group": "P6_3/mmc", "share_of_atoms": 0.5, "formation_energy_eV_per_atom": -0.059, "structure_is_from": "the Materials Project"}], "energy_above_that_mixture_meV_per_atom": -9}, "structure": {"cell": {"a": 5.534, "c": 4.385}, "sites": [["Re", "3j", 0.5061, 0.4939, 0], ["Re", "3k", 0.8263, 0.1737, 0.5], ["Ir", "1a", 0, 0, 0], ["Pd", "1d", "1/3", "2/3", 0.5]], "relaxed_in": "r²SCAN", "before_relaxation": {"source": "a calculated one from the Open Quantum Materials Database", "space_group": "P-6m2", "cell": {"a": 5.563, "c": 4.405}, "sites": [["Re", "3j", 0.5067, 0.4933, 0], ["Re", "3k", 0.8256, 0.1744, 0.5], ["Ir", "1a", 0, 0, 0], ["Pd", "1d", "1/3", "2/3", 0.5]]}}, "notes_on_the_results": {"notes": ["No lower state came from starting with parallel spins."]}, "run_times": {"relaxation_and_ground_state": ["The learned potential PET-MAD, first guess at the structure, which DFT may not use (8 atoms): 15 s on 4 vCPUs (AMD EPYC).", "Our DFT code, r²SCAN single point, 5 runs (8 atoms): from 9 s (392 k-points, light settings) to 18 s (891 k-points) on 4 vCPUs (Intel Xeon), summing to 72 s.", "Our DFT code, r²SCAN relaxation (8 atoms, 441 k-points, 4 steps): 19 s on 4 vCPUs (Intel Xeon).", "Our DFT code, r²SCAN relaxation (8 atoms, 891 k-points, 4 steps): 8 s on 16 vCPUs (Intel Xeon).", "Our DFT code, r²SCAN single point with band energies (8 atoms, 441 k-points, bands at 166 k-points): 38 s on 4 vCPUs (Intel Xeon).", "Our DFT code, r²SCAN single point with density of states (8 atoms, 189 k-points, 1,512-point k-mesh for the density of states): 21 s on 4 vCPUs (Intel Xeon).", "Our DFT code, r²SCAN+SOC single point with density of states (8 atoms, 189 k-points, 1,512-point k-mesh for the density of states): 16 s on 16 vCPUs (Intel Xeon).", "Together these used 17 vCPU-minutes."]}}